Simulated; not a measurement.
{"formula": "Ba13Sn8Si6As22", "space_group": "I-42m", "property": "refractive index and optical absorption", "method": {"name": "r²SCAN+rVV10 by independent particles, moved to HSE06's gap, without excitons, local fields, phonons or spin–orbit coupling", "program": "dft", "known_error": "In our tests on 54 crystals with direct gaps over 1.2 eV, it missed the refractive index measured below the gap by 3% on average, while Abbe numbers were about a quarter too high, and absorption near the edge was often only half the measured."}, "notes": ["The onsets share the error of HSE06's gap. In our tests on 150 semiconductors to which it gave 1 to 4 eV, HSE06 missed the measured gap by 0.3 eV on average, and was up to about 1 eV too narrow in ionic ones.", "Coordinates of k are in the reciprocal axes of the conventional cell."], "caution": "Some of these results are doubtful; see the notes after them.", "structure": {"cell": {"a": 14.488, "c": 13.624}, "sites": [["Ba", "2a", 0, 0, 0], ["Ba", "8i", 0.1675, 0.1675, 0.326], ["Ba", "16j", 0.1255, 0.367, 0.5844], ["Sn", "16j", 0.0497, 0.2279, 0.8334], ["Si", "4d", 0, 0.5, 0.25], ["Si", "8i", 0.0846, 0.0846, 0.5994], ["As", "4e", 0, 0, 0.2844], ["As", "8g", 0.1868, 0, 0.5], ["As", "8i", 0.1695, 0.1695, 0.9738], ["As", "8i", 0.1791, 0.1791, 0.6981], ["As", "16j", 0.0922, 0.3982, 0.3444]], "relaxed_in": "r²SCAN+rVV10", "starting_structure": "a measured one from the Crystallography Open Database"}, "values": {"refractive_index_at_long_wavelengths": 3.31, "electronic_permittivity": 11.0, "refractive_index_at_589_nm": 4.2, "refractive_index_at_589_nm_by_polarisation": {"across c": 4.26, "along c": 4.08}, "birefringence_at_long_wavelengths": 0.103, "birefringence_at_589_nm": 0.172, "abbe_number": null, "onset_of_direct_absorption_at_1_per_μm_eV": 1.41, "onset_above_band_gap_eV": 0.24, "onset_of_direct_absorption_at_10_per_μm_eV": 2.06, "direct_absorption_at_589_nm_per_μm": 12, "efficiency_of_an_ideal_solar_cell_0.5_μm_thick_by_direct_absorption_percent": 25.9}, "ground_state": {"method": "r²SCAN+rVV10", "program": "dft", "energy_above_hull_meV_per_atom": 0, "magnetic_order": "none"}, "notes_on_the_results": {"notes": ["Every transition is moved up by 0.26 eV, which makes the least direct gap 1.27 eV, as in HSE06. The band gap in HSE06 is 1.18 eV, and without phonons nothing is absorbed between the two.", "The transition across r²SCAN+rVV10's least direct gap, at the zone-boundary point k = (1, 0, 0), is weak: its Kane energy 2|p|²/m is 0.05 eV, as a mean over polarisations (0.07 across c and 0.00 along c). That is summed over the 2 transitions within about 0.03 eV of the lowest. The first transition at that point whose mean Kane energy is 1 eV or more lies 0.98 eV higher.", "Some polarisation reaches 1 per μm at 1.40 eV, and at 1.70 eV all of them do, a spread of 0.30 eV. By axis, it is first reached at 1.40 eV across c and 1.70 eV along c.", "Up to 8 eV, the mean ε₂, smoothed by 0.1 eV, has a peak of 16 at 4.0 eV.", "Light of 589 nm lies above the direct gap, so the index there is the real part of a complex one, which we haven't tested and which can change fast with the wavelength. The mean index rises by 0.2175 from 656 to 486 nm, for an Abbe number of 14.7, which doesn't count, since the crystal absorbs at or near those wavelengths.", "Sunlight (AM1.5G) offers 41.1 mA/cm² above the band gap of 1.18 eV, of which a film 500 nm thick on a mirror, with no reflection at its front, absorbs 32.1 by direct transitions. With only the radiative loss of a perfect absorber with that gap, a film's efficiency would be 25.9%.", "The remaining notes are on the crystal's structure and ground state.", "At its size, the gap in r²SCAN+rVV10 is typically 20 to 40% too narrow, by our tests, and can be under half the real one."]}, "run_times": {"this_property": ["HSE06 single point with band energies (49 atoms, 4 k-points, bands at 2 k-points): 76 s on 32 vCPUs (AMD EPYC).", "r²SCAN+rVV10 single point with independent-particle optics (49 atoms, 16 k-points, 613 bands, k·p interpolation between the k-points): 3.0 min on 16 vCPUs (AMD EPYC).", "r²SCAN+rVV10 single point with independent-particle optics (49 atoms, 16 k-points, 1 k-point for the optics, 141 empty bands): 2.2 min on 16 vCPUs (AMD EPYC).", "Together these used 2.1 vCPU-hours."]}}